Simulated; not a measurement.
{"formula": "Sc2HfRu3Si3", "space_group": "Amm2", "property": "Bader charges", "method": {"name": "r²SCAN, with Bader's analysis of the density", "program": "our DFT code", "known_error": "In our tests on over 100 crystals, our DFT code's and VASP's mean charges of an element differed by 0.01 e in the median, and by about 0.3 e at most, in perchlorates, where our DFT code's match a calculation with all the electrons."}, "notes": ["Sites are numbered by element in the order of the structure's list, and are given only where an element's atoms differ by 0.05 e or more.", "A Bader charge is not an oxidation state: in a salt it's usually smaller, and in an alloy it also counts how the atoms share the space.", "Our own script averages the atoms' charges, and gives any maximum of the density on a bond between two like atoms of a non-metal or metalloid to those atoms.", "Electrons between the atoms, as in an electride, count as an atom's unless the density has a maximum there.", "The values leave out spin–orbit coupling."], "caution": "The crystal's structure or ground state is in some doubt; see the notes after the results.", "values": {"mean_charges_e": {"Sc": 1.57, "Hf": 1.67, "Ru": -0.98, "Si": -0.62}, "charges_of_unlike_sites_e": {"Si1": 0.27, "Si2": -1.06}, "mean_basin_volumes_Å3": {"Sc": 9.9, "Hf": 12.8, "Ru": 19.2, "Si": 16.1}}, "structure": {"cell": {"a": 3.446, "b": 11.783, "c": 6.831}, "sites": [["Sc", "4d", 0, 0.2025, 0], ["Hf", "2a", 0, 0, 0.3895], ["Ru", "2b", 0.5, 0, 0.0462], ["Ru", "4e", 0.5, 0.1234, 0.6695], ["Si", "2a", 0, 0, 0.7966], ["Si", "4e", 0.5, 0.168, 0.296]], "relaxed_in": "r²SCAN", "starting_structure": "a calculated one from the Open Quantum Materials Database"}, "ground_state": {"method": "r²SCAN", "program": "our DFT code", "energy_above_hull_meV_per_atom": 3, "magnetic_order": "ferrimagnetic", "kind_of_order_is_decided_in_this_method": false}, "notes_on_the_results": {"notes": ["The remaining notes are on the crystal's structure and ground state.", "DFT often gives a metal weak moments that the real one lacks, so this one's may not be real."]}, "run_times": {"this_property": ["Our DFT code, r²SCAN single point with Bader charges (9 atoms, 600 k-points, spin-polarised): 54 s on 16 vCPUs (AMD EPYC)."]}}